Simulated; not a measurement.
{"formula": "LiTlDyCl5", "space_group": "C2/c", "property": "effective masses", "method": {"name": "r²SCAN+rVV10 without spin–orbit coupling or phonons, as the bare bands' conductivity masses, averaged over each edge's carriers at 300 K", "program": "Our DFT code and BoltzTraP2 26.3.1", "known_error": "Without spin–orbit coupling, masses in compounds of Tl, Pb, Bi, Po or At can be far off, and in our tests on two lead chalcogenides were about four times the measured ones or more."}, "notes": ["A carrier's mass is the harmonic mean over directions.", "The distance to the next band is the least at one k-point, among the states within 0.1 eV of the edge.", "Spin–orbit coupling on its heavy atoms can change the masses markedly.", "Real 4f levels, which are left out, can lie within the gap, and then take the place of a band edge.", "Coordinates of k are in the reciprocal axes of the conventional cell.", "The remaining notes are on the crystal's structure and ground state.", "Dy is calculated as trivalent, with its 4f electrons held in the core, so their moment and levels are left out. Its PAW file is pslibrary's, regenerated with an added f projector that was set by agreement with VASP.", "The gap in r²SCAN+rVV10 is usually too narrow, but the 4f levels that are left out, above all Pr's and Tb's, can really lie inside a wide gap, and make the real one narrower still.", "With spin–orbit coupling a gap in r²SCAN+rVV10 is usually too narrow, so it needn't be nearer the real one than the gap without.", "The ground state's values with spin–orbit coupling are our DFT code's without it, plus the changes that VASP finds in r²SCAN, since our DFT code can't add it with our PAW files that hold 4f electrons in the core."], "caution": "The crystal's structure or ground state is in some doubt; see the notes after the results.", "values": {"electron_mass_mₑ": 1.7, "electron_masses_by_direction_mₑ": {"at 5° from [10−1]": 0.83, "at 13° from [101]": 2.8, "along b": 5.7}, "electron_density_of_states_mass_mₑ": 3.4, "effective_density_of_conduction_states_at_300_K_per_cm3": 1.6e+20, "conduction_bottom_at": "near k = (0.27, 0, −0.16)", "distance_to_the_next_conduction_band_eV": 0.16, "hole_mass_mₑ": 1.4, "hole_masses_by_direction_mₑ": {"at 18° from the normal to the bc plane": 0.63, "along b": 2.4, "at 18° from c": 8.7}, "hole_density_of_states_mass_mₑ": 2.1, "effective_density_of_valence_states_at_300_K_per_cm3": 7.4e+19, "valence_top_at": "Γ", "distance_to_the_next_valence_band_eV": 0.47}, "structure": {"cell": {"a": 8.467, "b": 11.79, "c": 9.647, "beta": 110.54}, "sites": [["Li", "4e", 0, 0.3143, 0.25], ["Tl", "4e", 0, 0.6415, 0.25], ["Dy", "4a", 0, 0, 0], ["Cl", "4e", 0, 0.9123, 0.25], ["Cl", "8f", 0.115, 0.1989, 0.1124], ["Cl", "8f", 0.188, 0.4298, 0.4429]], "relaxed_in": "r²SCAN+rVV10", "starting_structure": "a calculated one from the Alexandria database"}, "ground_state": {"method": "r²SCAN+rVV10", "program": "our DFT code", "energy_above_hull_meV_per_atom": 47, "magnetic_order_without_4f_moments": "none"}, "notes_on_the_results": {"notes": ["The remaining notes are on the crystal's structure and ground state.", "The ground state's band edges weren't searched for again with spin–orbit coupling, so its gap with that may be too wide."]}, "run_times": {"this_property": ["Our DFT code, r²SCAN+rVV10 single point with band energies, 6 runs (16 atoms, 24 k-points): from 4 s (bands at 12 k-points) to 24 s (bands at 320 k-points) on 16 vCPUs, summing to 91 s.", "Our DFT code, r²SCAN+rVV10 single point with band energies (16 atoms, 24 k-points, bands at 1 k-point): 21 s on 4 vCPUs (Intel Xeon).", "BoltzTraP2, band interpolation and Boltzmann transport (16 atoms, 6 bands, 538 irreducible k-points): 16 s on 4 vCPUs (Intel Xeon).", "Together these used 27 vCPU-minutes."]}}